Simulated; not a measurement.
{"formula": "Sr3GaAlSi2", "space_group": "Imm2", "property": "Bader charges", "method": {"name": "r²SCAN, with Bader's analysis of the density", "program": "our DFT code", "known_error": "In our tests on over 100 crystals, our DFT code's and VASP's mean charges of an element differed by 0.01 e in the median, and by about 0.3 e at most, in perchlorates, where our DFT code's match a calculation with all the electrons."}, "notes": ["Sites are numbered by element in the order of the structure's list, and are given only where an element's atoms differ by 0.05 e or more.", "A Bader charge is not an oxidation state: in a salt it's usually smaller, and in an alloy it also counts how the atoms share the space.", "Our own script averages the atoms' charges, and gives any maximum of the density on a bond between two like atoms of a non-metal or metalloid to those atoms.", "Electrons between the atoms, as in an electride, count as an atom's unless the density has a maximum there."], "structure": {"cell": {"a": 4.183, "b": 4.819, "c": 19.038}, "sites": [["Sr", "2a", 0, 0, 0], ["Sr", "2a", 0, 0, 0.3678], ["Sr", "2b", 0, 0.5, 0.6805], ["Ga", "2b", 0, 0.5, 0.1174], ["Al", "2b", 0, 0.5, 0.2483], ["Si", "2a", 0, 0, 0.545], ["Si", "2a", 0, 0, 0.8207]], "relaxed_in": "r²SCAN", "starting_structure": "a calculated one from the Open Quantum Materials Database"}, "values": {"mean_charges_e": {"Sr": 1.33, "Ga": -1.07, "Al": 0.92, "Si": -1.92}, "charges_of_unlike_sites_e": {"Si1": -1.44, "Si2": -2.4}, "mean_basin_volumes_Å3": {"Sr": 21.5, "Ga": 28.9, "Al": 17.0, "Si": 40.8}}, "ground_state": {"method": "r²SCAN", "program": "our DFT code", "energy_above_hull_meV_per_atom": 0, "magnetic_order": "none"}, "run_times": {"this_property": ["Our DFT code, r²SCAN single point with Bader charges (7 atoms, 480 k-points): 22 s on 4 vCPUs (AMD EPYC)."]}}